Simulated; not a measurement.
{"formula": "KLaS2", "space_group": "R-3m", "property": "lattice thermal conductivity", "of": {"temperature_K": 600}, "method": {"name": "the phonons' Boltzmann equation with three-phonon, four-phonon and isotope scattering, and wave-like tunnelling between branches, on forces from r²SCAN+rVV10", "program": "The DFT code, phono3py 4.13 and FourPhonon 1.3, with our own scripts for the force constants", "known_error": "In our test of r²SCAN near 300 K on 44 crystals that are bonded in three dimensions, it lay typically 13% above single crystals' measured values and 50% above polycrystals', and one in ten was off by a factor of 2."}, "notes": ["The conductivity is a mean over directions, for the perfect lattice as it is at 0 K, whether or not that survives to this temperature.", "The force constants were fitted to the forces in 108 randomly displaced supercells, with Born charges found by perturbation theory with r²SCAN.", "The strongest bonds set the cubic forces' share, which says little of a loosely held atom.", "The carriers' medians are weighted by the heat that each mode carries, and that of the free path needn't be the product of the other two. These medians follow whichever modes still carry the heat, so more scattering can raise them.", "The carriers' speed along a direction is only its part that way, and the figures that name no direction are of the mean.", "Branches are counted from the lowest at each wavevector.", "The phonons' mesh has 3,969 wavevectors, and a listed mode's share of the heat is that of all its equivalent wavevectors together. The modes nearest Γ also stand for the longer waves that the mesh misses, so their shares, and those of the lowest frequencies, depend on the mesh.", "Tunnelling between branches is in the conductivity, and is left out of the shares of the heat and of the medians.", "Wavevectors q are in the reciprocal axes of the conventional cell.", "The remaining notes are on the crystal's structure and ground state.", "The gap in r²SCAN+rVV10 is typically 20 to 30% too narrow, by our tests."], "structure": {"cell": {"a": 4.273, "c": 21.747}, "sites": [["K", "3a", 0, 0, 0], ["La", "3b", 0, 0, 0.5], ["S", "6c", 0, 0, 0.2374]], "relaxed_in": "r²SCAN+rVV10", "starting_structure": "a measured one from the Crystallography Open Database"}, "values": {"conductivity_W_per_m_K": 2.0, "conductivity_by_axis_W_per_m_K": {"a": 2.4, "b": 2.4, "c": 1.1}, "isotopically_pure_conductivity_W_per_m_K": 2.0, "conductivity_in_100_nm_grains_W_per_m_K": 1.6, "conductivity_by_axis_within_one_100_nm_grain_W_per_m_K": {"a": 2.0, "b": 2.0, "c": 0.83}, "frequency_below_which_heat_is_carried_in_100_nm_grains_cm-1": {"50%": 71, "90%": 123}, "percent_of_heat_by_the_lowest_three_branches_in_100_nm_grains": 83, "lattice_thermal_diffusivity_mm2_per_s": 1.4, "isochoric_heat_capacity_MJ_per_m3_K": 1.43, "heat_carriers": {"median_free_path_nm": 10, "median_speed_km_per_s": 2.3, "median_lifetime_ps": 4.3, "percent_of_heat_capacity_that_carries_half_the_heat": 3.1}, "heat_carriers_along_the_best_direction": {"median_speed_km_per_s": 1.8, "median_lifetime_ps": 4.1, "percent_of_heat_capacity_that_carries_half_the_heat": 2.1}, "heat_carriers_along_the_worst_direction": {"median_speed_km_per_s": 1.6, "median_lifetime_ps": 11, "percent_of_heat_capacity_that_carries_half_the_heat": 0.33}, "frequency_below_which_heat_is_carried_cm-1": {"50%": 64, "90%": 118}, "percent_of_heat_by_frequency_cm-1": {"0 to 20": 8, "20 to 40": 22, "40 to 60": 17, "60 to 80": 20, "80 to 100": 16, "100 to 120": 9, "120 to 140": 3, "140 to 160": 2, "over 160": 4}, "percent_of_heat_by_branch": {"1": 24, "2": 34, "3": 28, "4": 5, "5": 3, "6": 2, "7 to 12": 4}, "modes_that_carry_the_most_heat": [{"branch": 3, "at": "q = (1/21, 0, 0)", "equivalent_wavevectors": 6, "frequency_cm-1": 22, "speed_km_per_s": 5.1, "lifetime_ps": 27, "percent_of_heat": 3.3}, {"branch": 3, "at": "q = (0, 0, 1/3)", "equivalent_wavevectors": 2, "frequency_cm-1": 21, "speed_km_per_s": 4.0, "lifetime_ps": 58, "percent_of_heat": 2.0}, {"branch": 2, "at": "q = (1/21, 0, 1/3)", "equivalent_wavevectors": 6, "frequency_cm-1": 17, "speed_km_per_s": 2.6, "lifetime_ps": 55, "percent_of_heat": 1.8}, {"branch": 1, "at": "q = (0, 1/21, 1/3)", "equivalent_wavevectors": 6, "frequency_cm-1": 17, "speed_km_per_s": 2.6, "lifetime_ps": 50, "percent_of_heat": 1.6}, {"branch": 2, "at": "q = (2/21, 0, 1/3)", "equivalent_wavevectors": 6, "frequency_cm-1": 25, "speed_km_per_s": 2.5, "lifetime_ps": 70, "percent_of_heat": 1.5}, {"branch": 1, "at": "q = (1/21, 0, 1/3)", "equivalent_wavevectors": 6, "frequency_cm-1": 16, "speed_km_per_s": 2.4, "lifetime_ps": 54, "percent_of_heat": 1.5}, {"branch": 3, "at": "q = (1/21, 1/21, 0)", "equivalent_wavevectors": 6, "frequency_cm-1": 37, "speed_km_per_s": 4.9, "lifetime_ps": 14, "percent_of_heat": 1.3}, {"branch": 3, "at": "q = (0, 1/21, 1/3)", "equivalent_wavevectors": 6, "frequency_cm-1": 29, "speed_km_per_s": 4.2, "lifetime_ps": 15, "percent_of_heat": 1.2}], "heat_capacity_weighted_anharmonic_linewidth_percent_of_frequency": 3.9, "cubic_forces_at_classical_thermal_displacements_percent_of_harmonic": 29, "four_phonon_percent_of_heat_carrying_phonons_scattering": 14, "tunnelling_percent_of_conductivity": 5}, "ground_state": {"method": "r²SCAN+rVV10", "program": "dft", "energy_above_hull_meV_per_atom": 0, "magnetic_order": "none"}, "notes_on_the_results": {"notes": ["The conductivity would be 19% higher without four-phonon scattering, and 1% lower in the relaxation-time approximation.", "Our own correction for the longest sound waves, which phono3py's mesh samples poorly, gives 6% of the conductivity.", "The grains' walls are taken to scatter every phonon. The conductivity in grains includes 0.10 W/(m K) of tunnelling, which was calculated again with the walls' scattering added to the modes' widths. The values by axis within one grain include tunnelling.", "Tunnelling isn't calculated again for the mean values without four-phonon scattering and with one isotope of each element, but is held at 0.10 W/(m K).", "By the fitted force constants, the lowest optical mode at Γ is 101 cm⁻¹, moving the atoms mostly perpendicular to c, with 76% of its kinetic energy on K and 24% on La; and the lowest mode of the waves that double the cell, at q = (0, 0, 3/2), is 43 cm⁻¹, moving the atoms mostly perpendicular to c, with 77% of its kinetic energy on La and 23% on S. A mode can be low because its atoms are heavy, so these shares needn't show which atom is held most loosely.", "A separate calculation of its harmonic spectrum, by frozen waves, found no imaginary mode at its own wavevectors."]}, "run_times": {"this_property": ["Drawing of randomly displaced supercells: 1 s on 4 vCPUs (Intel Xeon).", "r²SCAN+rVV10 single point, 66 runs: from 7 s (20 atoms, 18 k-points) to 23 s (32 atoms, 18 k-points) on 16 vCPUs (AMD EPYC), summing to 13 min.", "r²SCAN+rVV10 single point, 46 runs: from 10 s (16 atoms, 2×2×2 k-mesh) to 27 s (28 atoms, 2×2×2 k-mesh) on 4 vCPUs (AMD EPYC), summing to 15 min.", "r²SCAN DFPT permittivity and Born charges with their ground state (4 atoms, 108 k-points, further k-points of its own for the field's response): 13 s on 4 vCPUs (AMD EPYC).", "phono3py and FourPhonon, phonon Boltzmann transport with three-phonon scattering and randomly sampled four-phonon processes, after a fit of force constants to given forces (4 atoms, 3,969 three-phonon q-points): 2.9 min on 16 vCPUs (Intel Xeon).", "Together these used 5.2 vCPU-hours."]}}